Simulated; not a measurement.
{"property": "capture of carriers at a defect's level", "host": "α-Al₂O₃", "formula": "Al2O3", "space_group": "R-3c", "defect": "C on a site of O", "symbol": "C_O", "level": "(+6/+5)", "method": "Every value is calculated by DFT, and not measured, in our plane-wave PAW DFT code. Each is under its method's name: the screened hybrid HSE06; DD-r²SCAN, which is r²SCAN with a share of 1/ε∞ = 0.322 of unscreened exact exchange; the middle-range hybrid HISS; or plain r²SCAN, whose gap is too narrow. The cell has 190 sites, on r²SCAN's lattice, with one mean-value k-point and smooth cutoffs centred on 510 eV (HSE06 and HISS) and 540 eV (DD-r²SCAN and r²SCAN). Each charge's start came from a search of many sites, shapes and spins in r²SCAN and HSE06, on an earlier build. HSE06 relaxed those starts. To find two states that a downhill path joins, one charge's structure is then given the other charge and relaxed. Each method relaxed both states at those spins, and followed each along the line through the minima, with closed shells kept unpolarised. Lower electronic states were searched for at both minima's structures, and not at the other points. The points take a looser SCF tolerance than the default, which moved a test's energy by under 0.2 meV. Where the carrier leaves its orbital on the defect, the difference of the two curves is extended as a straight line. Levels have Kumagai and Oba's correction (Phys. Rev. B 89, 195205), and count from that method's own band edges. The ions beyond the cell are added, as a second vibration that a point charge displaces, to the relaxation energies, Huang–Rhys factors, light, barriers and cross-sections. Cross-sections follow Alkauskas, Yan and Van de Walle (Phys. Rev. B 90, 075202), on each method's anharmonic curves. All take HSE06's electron–phonon coupling with the bands within 26 meV of the edge, uncorrected for the cell's charge, and a point charge's Sommerfeld factor at HSE06's harmonic mean mass. That analysis is by our own code. There is no spin–orbit coupling, dispersion term, vibrational entropy or narrowing of the gap by vibrations.", "lab_check": {"result": "This kind missed most of the marks that were set before it was compared with measurements. Only its levels passed. The figures are HSE06's, mostly for Si, Ge and GaN, and no gate oxide or silicon nitride was checked.", "levels": "Passed in HSE06 and DD-r²SCAN, and missed in the other two. 55 of 57 were found, and missed by 0.13 eV on average (10% of the gap), and by up to 0.67. DD-r²SCAN's missed by 0.13, HISS's by 0.18 and r²SCAN's by 0.28. Differences within a host missed by 0.14 eV, which is 90% of their mean size, though those over 0.2 eV had the right sign in 93% of pairs. The only three in oxides (Ga₂O₃ and ZnO) were all about 0.4 eV too shallow (34 to 71% of their depth). HSE06's gaps of GaN and AlN are 8% too narrow, and the other hybrids' 5 to 16% too wide. Oxides' gaps may be further off.", "relaxation_energies": "Missed. 20 were too large by 0.17 eV on average (53% of the measured mean), as an offset and not a factor, and the other hybrids' were larger still. In GaN about 0.07 eV of that comes from how the measured ones are defined. Changes within a host were good to 28%, and those over 0.1 eV had the right sign in 96% of pairs. Ten phonon energies were 37% too low, largely as they leave out the ions beyond the cell.", "light": "Missed. All 16 energies were too low, by 0.45 eV on average (17%; DD-r²SCAN's missed by 12% and HISS's by 11%) and by up to 1.3 in ZnO, though changes over 0.2 eV within a host all had the right sign. Ten widths in GaN were within 11% on average, but their order was unreliable.", "cross_sections": "Missed badly. 30 of 44 got a value. The 16 that release under three times their relaxation energy were off by a median factor of 10, and by up to 10⁵. The other 14 were off by a median factor of about 6,000, and by up to 10¹⁰ or more, nearly all too low, as were all 7 at attractive centres.", "barriers": "Missed. The cross-sections' own had a value for only 11, which missed by 0.02 eV on average, or as much as their size. Of the 16 classical barriers on the curves, 8 were under 0.1 eV, and the rest were 0.12 to 2.3 eV. So a high barrier or a small cross-section here doesn't show that the real capture is slow."}, "known_error": "A random sample, of 69 levels of 25 defects, was repeated in HSE06 in a cell about twice as large, at one k-point. In gaps over 2 eV the levels moved by 0.3% of the gap on average, the relaxation energies by 1.5% of their mean and the barriers by 5% of theirs. In narrower gaps those were 1.3%, 7% and 27%, the last mostly in a few cases. Cross-sections typically moved under twofold, but at worst by over 10⁵ (in Ge). By the later, fuller set of those repeats, about one in nine distances between the minima, and one in seven Huang–Rhys factors, moved by 10% or more. Searching 26 crossings in all coordinates changed their barriers by about 20% of their mean, and lowered 5 by over 0.1 eV. In a small cell, VASP's HSE06 repeated 172 sums of the two relaxation energies to 0.3% of their mean in the wider gaps, and to 0.5% in the narrower. In one more it ended in another electronic state, and was 55% higher. A barrier that rests on an extended curve is rough. Searching 61 defects again, with three times the random moves, found a lower state at 7 of their 183 stable charges (4%).", "definitions": "Q is the mass-weighted distance along the straight line from the higher charge's minimum (x = 0) to the lower's (x = 1). A charge's relaxation energy is its energy at the other's structure above its own minimum. Its phonon energy is from the cell's curvature along Q about that minimum, and its Huang–Rhys factor counts the phonons in its relaxation. A barrier on the curves is the least classical energy at which the two states meet, with the carrier at its band's edge. Tunnelling or a crossing off the line can make a real activation energy far lower, and a repulsive centre's field adds to it. Marcus's is (released − λ)²/4λ, for the mean relaxation energy λ, where the two are within twofold. A capture is inverted if it releases more than the final charge's relaxation energy. Light's energies are vertical ones, between the level and that band's edge. They're given where they lie in the gap and both charges keep the carrier on the defect, and don't show that it glows. A width is at half height, for a Gaussian. It takes one vibration along the line for all those in the cell, and so is narrower than they would give wherever soft and stiff ones both take part. A cross-section is for direct capture by many phonons alone, into one final structure, and is the coefficient over √(3kT/m), with the density-of-states mass. It leaves out capture through excited or hydrogen-like states, other vibrations, Auger capture and light, so a real one can be far larger. The carrier is taken to be in its band, though many oxides trap holes by themselves. A host's atom between the sites, with an empty site beside it, has sometimes just swung aside by about 1 Å, with its bonds whole. A small v is a vacancy.", "notes_with_values_in_HSE06_unless_they_name_another_method": ["Some of these results are doubtful; see the notes after them."], "band_gap_eV": {"HSE06": 8.11, "DD-r²SCAN": 10.15, "HISS": 9.45, "r²SCAN": 7.15}, "level_above_valence_band_eV": {"HSE06": 1.05, "DD-r²SCAN": 2.0, "HISS": 1.64, "r²SCAN": 0.08}, "distance_between_the_minima_u½Å": {"HSE06": 2.01, "DD-r²SCAN": 1.97, "HISS": 1.96, "r²SCAN": 2.01}, "longest_move_of_an_atom_Å": {"HSE06": 0.31, "DD-r²SCAN": 0.29, "HISS": 0.29, "r²SCAN": 0.31}, "part_of_each_relaxation_energy_from_ions_beyond_the_cell_eV": 0.39, "states": [{"charge": 6, "net_spin_μB": 0, "structure_in_HSE06": "One C lies between the sites, with 3 O at 1.26 to 1.28 Å. A 4-fold site of O is empty, 2.48 Å from the C. Of the host's other atoms, these have drawn apart: Al–O from 1.97 to 2.60 Å, Al–O from 1.97 to 2.63 Å and Al–O from 1.97 to 2.58 Å.", "relaxation_energy_eV": {"HSE06": 2.38, "DD-r²SCAN": 2.59, "HISS": 2.61, "r²SCAN": 2.02}, "phonon_energy_meV": {"HSE06": 66, "DD-r²SCAN": 70, "HISS": 70, "r²SCAN": 64}, "Huang_Rhys_factor": {"HSE06": 34.0, "DD-r²SCAN": 35.0, "HISS": 35.0, "r²SCAN": 29.0}}, {"charge": 5, "net_spin_μB": 1, "structure_in_HSE06": "One C lies between the sites, with 3 O at 1.36 to 1.37 Å. A 4-fold site of O is empty, 2.22 Å from the C. Of the host's other atoms, these have drawn apart: Al–O from 1.97 to 2.66 Å.", "relaxation_energy_eV": {"HSE06": 2.49, "DD-r²SCAN": 2.69, "HISS": 2.64, "r²SCAN": 2.45}, "phonon_energy_meV": {"HSE06": 75, "DD-r²SCAN": 78, "HISS": 78, "r²SCAN": 72}, "Huang_Rhys_factor": {"HSE06": 32.0, "DD-r²SCAN": 33.0, "HISS": 32.0, "r²SCAN": 32.0}}], "electron_capture": {"reaction": "C_O(+6) + e⁻ → C_O(+5)", "centre": "attractive", "energy_released_eV": {"HSE06": 7.07, "DD-r²SCAN": 8.15, "HISS": 7.8, "r²SCAN": 7.07}, "barrier_rests_on_an_extended_curve_in": "HSE06, DD-r²SCAN, HISS and r²SCAN", "barrier_on_the_curves_eV": {"HSE06": "1.7 to over 2.5, by where the extension begins", "DD-r²SCAN": "over 2.5", "HISS": "over 2.5", "r²SCAN": "1.9 to over 2.5, by where the extension begins"}, "Marcus's_barrier_eV": {"HSE06": 2.2, "DD-r²SCAN": "over 2.5", "HISS": "over 2.5", "r²SCAN": "over 2.5"}, "emitted_light_eV": {"HSE06": 4.58, "DD-r²SCAN": 5.46, "HISS": 5.16, "r²SCAN": 4.62}, "its_width_at_0_K_eV": {"DD-r²SCAN": 0.86, "HISS": 0.85}, "doubts_on_the_cross_section": "An attractive centre often captures much faster through its hydrogen-like states.", "direct_multiphonon_cross_section_at_300_K_cm²": {"DD-r²SCAN": "under 1e-24", "HISS": "under 1e-24"}, "in_HSE06": {"coupling_eV_per_u½Å": 0.13, "coupling_taken_at": "C_O(+5)", "Sommerfeld_factor_at_300_K": 60.0}}, "hole_capture": {"reaction": "C_O(+5) + h⁺ → C_O(+6)", "centre": "repulsive", "energy_released_eV": {"HSE06": 1.05, "DD-r²SCAN": 2.0, "HISS": 1.64, "r²SCAN": 0.08}, "barrier_on_the_curves_eV": {"DD-r²SCAN": 0.05}, "Marcus's_barrier_eV": {"HSE06": 0.2, "DD-r²SCAN": 0.04, "HISS": 0.09, "r²SCAN": 0.52}, "absorbed_light_that_frees_the_carrier_eV": {"HSE06": 3.53, "DD-r²SCAN": 4.69, "HISS": 4.29, "r²SCAN": 2.53}, "doubts_on_the_cross_section": "In DD-r²SCAN and HISS the curves cross close to the minimum at which the coupling was taken, where a coupling that is linear in the move vanishes, so the cross-section may be off tenfold or more, mostly by being too small. A point charge overstates the repulsion of so heavy or weakly screened a carrier.", "direct_multiphonon_cross_section_at_300_K_cm²": {"HSE06": "under 1e-24", "DD-r²SCAN": "under 1e-24", "HISS": "under 1e-24", "r²SCAN": "under 1e-24"}, "in_HSE06": {"coupling_eV_per_u½Å": 0.052, "coupling_taken_at": "C_O(+5)", "Sommerfeld_factor_at_300_K": 1.1e-11}}, "agreement_between_methods": {"the_level_lies": {"in the gap's lower half": "HSE06, DD-r²SCAN, HISS and r²SCAN"}, "the_lower_barrier_on_the_curves_is": {"the hole's": "DD-r²SCAN and HISS"}, "the_electron's_capture_is": {"inverted": "HSE06, DD-r²SCAN, HISS and r²SCAN"}, "the_hole's_capture_is": {"not inverted": "HSE06, DD-r²SCAN, HISS and r²SCAN"}, "range_of_λ_among_the_hybrids_as_percent_of_its_mean": 8}, "atoms_in_HSE06": {"orbital_that_takes_the_carrier": "By Löwdin's projections at x = 0.5 and one k-point, which can make like atoms differ, it has 48% on C1 (mostly p), 11% on O2 (mostly p), 10% on O3 (mostly p) and 9% on O1 (mostly p), and 1% on the half of the atoms that is furthest from the defect.", "bonds_and_near_distances_that_change_most_Å_from_+6_to_+5": ["O2–Al6 2.404 → 2.206", "Al7–O3 2.390 → 2.212", "Al7–O1 2.111 → 2.002", "Al6–O3 2.030 → 1.931", "O1–C1 1.263 → 1.357", "O2–C1 1.273 → 1.367"], "columns": "atom | place at x = 0, in Å from the defect's middle | move to x = 1, in Å | moments at x = 0 and 1, in μB | Bader charges likewise", "nearest_atoms": ["C1 | -0.78 0.70 -0.66 | 0.22 -0.03 0.21 | 0.00 0.46 | 2.40 1.62", "O1 | -0.67 1.79 -1.28 | 0.01 0.00 0.07 | 0.00 0.07 | -1.43 -1.45", "O2 | -0.50 -0.38 -1.28 | -0.12 -0.06 0.03 | 0.00 0.11 | -1.44 -1.46", "O3 | -1.30 0.64 0.51 | -0.17 0.05 0.05 | 0.00 0.12 | -1.46 -1.46", "Al1 | 0.10 -2.22 -0.67 | -0.03 0.05 -0.02 | 0.00 0.01 | 2.58 2.58", "Al2 | 2.71 -0.57 -0.35 | -0.01 0.00 0.00 | 0.00 0.01 | 2.57 2.57", "Al3 | 0.09 1.01 1.84 | -0.02 -0.02 -0.05 | 0.00 0.05 | 2.57 2.56", "Al4 | -0.01 -2.09 2.17 | -0.01 0.00 -0.02 | 0.00 0.00 | 2.58 2.57", "Al5 | 0.32 0.79 -2.67 | -0.08 0.00 0.07 | 0.00 0.01 | 2.58 2.59", "O4 | -2.98 0.64 -1.41 | -0.05 -0.01 -0.06 | 0.00 0.01 | -1.69 -1.71", "Al6 | -2.55 -0.83 -0.12 | 0.04 0.06 -0.04 | 0.00 0.01 | 2.58 2.58", "Al7 | -2.62 2.28 -0.63 | 0.09 -0.07 -0.02 | 0.00 0.01 | 2.58 2.58", "O5 | 0.92 2.10 0.68 | 0.03 0.07 0.05 | 0.00 0.07 | -1.71 -1.69"]}, "curves_in_HSE06": {"columns": "x | Q in u½Å | the cell's energy in eV above its own minimum, of C_O(+6) | of C_O(+5). Brackets mark a point that the curve leaves out, as one charge's electrons are changing their state there or before it, and a dash one that wasn't obtained.", "points": ["-1.12 | -2.25 | 2.594 | –", "-0.82 | -1.64 | 1.396 | –", "-0.53 | -1.07 | 0.597 | –", "-0.26 | -0.52 | 0.140 | (2.518)", "0.00 | 0.00 | 0.000 | (2.091)", "0.25 | 0.50 | 0.133 | 1.328", "0.50 | 1.00 | 0.527 | 0.636", "0.75 | 1.51 | 1.161 | 0.166", "1.00 | 2.01 | 1.988 | 0.000", "1.23 | 2.47 | 2.846 | 0.144", "1.47 | 2.96 | (3.718) | 0.589", "1.74 | 3.49 | (4.567) | 1.369", "2.05 | 4.11 | – | 2.527"]}, "host_crystal": {"primitive_cell_Å": ["-4.7596 0.0000 0.0000", "2.3798 -4.1219 0.0000", "-2.3798 1.3740 4.3321"], "supercell_matrix": [[-2, -3, -1], [0, 2, -1], [3, 0, -1]], "nearest_image_Å": 12.7, "means_over_directions_in_r²SCAN": {"optical_permittivity": 3.1, "static_permittivity": 10.1, "mean_longitudinal_optical_phonon_meV": 108}, "masses_of_one_band_and_valley_in_HSE06": {"electron": {"density_of_states": 0.38, "harmonic_mean": 0.38}, "hole": {"density_of_states": 2.1, "harmonic_mean": 0.9}}}, "notes_on_the_results": {"notes_with_values_in_HSE06_unless_they_name_another_method": ["This C_O(+6) lies 0.86 eV above the lowest that was found at that charge, and so is metastable. The level between the two charges' lowest states is at 1.91 eV from the valence band's edge.", "In C_O(+6), C has left its site.", "In C_O(+5), C has left its site.", "C_O(+5) is never the lowest charge (a negative U), by at least 0.74 eV: +6 and +4 are equal at 1.16 eV from the valence band's edge.", "The search for starts, in HSE06 or r²SCAN, met a state well under its own lowest C_O(+5), at this charge or another, in which the host had rearranged further or another defect had formed. That state wasn't taken as a start.", "In HSE06, DD-r²SCAN, HISS and r²SCAN the charge correction of C_O(+6) is large or fits poorly, so the level is less sure.", "In HSE06, DD-r²SCAN, HISS and r²SCAN the charge correction of C_O(+5) is large or fits poorly, so the level is less sure.", "In HSE06 and r²SCAN the range of the electron's barrier includes an extension from a point at which two orbitals seem to mix, which tends to be too high.", "In HSE06 and r²SCAN the carrier changes its orbital on the defect between the minima. The curves keep to one orbital, so barriers beyond that change are less sure."]}, "run_times": ["HSE06 relaxation and search for lower electronic states in our DFT code, 4 runs (190 atoms): 17 to 22 s each on one H100.", "HSE06 in our DFT code: both charges' relaxations, the points of both curves, and the searches for lower electronic states (190 atoms): 154 s on one H100.", "HSE06 relaxation of the perfect supercell, and band edges in the primitive cell, in our DFT code (190 atoms): 22 s on one H200.", "HSE06 electron–phonon couplings with the band edges in our DFT code (190 atoms): 105 s on one H100.", "DD-r²SCAN in our DFT code: both charges' relaxations, the points of both curves, and the searches for lower electronic states (190 atoms): 171 s on one H100.", "DD-r²SCAN relaxation of the perfect supercell, and band edges in the primitive cell, in our DFT code (190 atoms): 14 s on one H200.", "HISS in our DFT code: both charges' relaxations, the points of both curves, and the searches for lower electronic states (190 atoms): 171 s on one H100.", "HISS relaxation of the perfect supercell, and band edges in the primitive cell, in our DFT code (190 atoms): 28 s on one H200.", "r²SCAN in our DFT code: both charges' relaxations, the points of both curves, and the searches for lower electronic states (190 atoms): 725 s on 32 vCPUs (AMD EPYC).", "r²SCAN relaxation of the perfect supercell, and band edges in the primitive cell, in our DFT code (190 atoms): 12 s on 32 vCPUs (AMD EPYC)."]}